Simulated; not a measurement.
{"formula": "Mg6Zn5Al", "space_group": "Cmmm", "property": "optical response and colour of a metal", "method": {"name": "r²SCAN", "program": "dft", "known_error": "In our tests on 21 metals, its reflectance near 633 nm missed the measured one by 4 percentage points in the median, but by 19 to 28 in copper, TiN and AuAl₂, and in an earlier test by 38 in VN."}, "notes": ["The spectrum is that of independent particles, without local fields or spin–orbit coupling. The free electrons' damping isn't calculated, but taken as 0.1 eV. The transitions between bands are smeared by 0.1 eV, and their lifetimes, which would smooth peaks and dips, are left out.", "A reflectance is a flat surface's at normal incidence, and the colour is that of its mirror reflection in daylight. They and ε are means over polarisations. The film is free-standing and has that mean ε, and the sunlight is AM1.5G. The sphere is far smaller than the wavelength, and a value for a range is a mean over photon energy. The dip is the lowest clear local minimum from 390 to 750 nm, and its place is only rough.", "The lowest plasmon is taken as the first energy at which ε₁ rises through zero with an ε₂ under 2, or under 5 if that zero is sharp. The strongest peak of energy loss can lie far higher. Over 8 eV ε₁ often grazes zero, so the plasmon can be many eV wide, and another zero could have counted. Its energy hasn't been tested against measurement."], "values": {"unscreened_plasma_energy_of_free_electrons_eV": 7.98, "least_unscreened_plasma_energy_over_polarisations_eV": 7.64, "polarisation_of_plasmon_and_onset": "none, as they are those of the mean ε", "lowest_plasmon_eV": 12.1, "interband_onset_eV": null, "reflectance_percent": {"450 nm": 83, "550 nm": 76, "633 nm": 79, "650 nm": 81}, "permittivity_at_633_nm": {"ε1": -20, "ε2": 15}, "dip_in_reflectance": {"wavelength_nm": 580, "reflectance_percent": 75}, "interband_ε2": {"0.5 eV": 108, "0.75 eV": 89, "1 eV": 59, "1.25 eV": 28, "1.5 eV": 14, "2 eV": 15, "3 eV": 7.5, "5 eV": 1.2}, "plasmonic_quality_−ε1/ε2_at_633_nm": 1.4, "colour_CIELAB": {"L*": 90, "a*": 2, "b*": -4, "C*": 5}, "sunlight_absorbed_by_an_opaque_piece_percent": 14, "daylight_through_a_10_nm_film_percent": 17, "width_of_hyperbolic_range_eV": 0.0, "absorption_of_a_small_sphere_in_water_um2_per_um3": {"400 to 700 nm": 7.4, "700 to 1350 nm": 1.0}, "mean_interband_ε2_from_800_to_2500_nm": 56}, "structure": {"cell": {"a": 4.532, "b": 13.635, "c": 6.873}, "sites": [["Mg", "4k", 0, 0, 0.2351], ["Mg", "8n", 0, 0.3302, 0.2497], ["Zn", "2b", 0.5, 0, 0], ["Zn", "4i", 0, 0.1688, 0], ["Zn", "4j", 0, 0.1576, 0.5], ["Al", "2c", 0.5, 0, 0.5]], "relaxed_in": "r²SCAN", "starting_structure": "a calculated one from the Alexandria database"}, "ground_state": {"method": "r²SCAN", "program": "dft", "energy_above_hull_meV_per_atom": 69, "magnetic_order": "none"}, "notes_on_the_results": {"notes": ["The free electrons' plasma energy is 7.98 eV (8.1 along a, 7.6 along b and 8.2 along c). With the transitions between bands, the lowest plasmon lies at 12.10 eV, where the mean ε₁ rises through zero and ε₂, with the free electrons' part, is 0.32.", "Up to 8 eV, the mean ε₂ of the transitions between bands has a local peak of 19 at 2.2 eV. It is already over 1 at 0.3 eV, the lowest energy that is looked at, so no onset is given. A clear window, in which it stays under 1 just above the plasmon, is looked for only where the plasmon lies under 5 eV.", "At 633 nm, depending on the polarisation, it reflects 79% along a, 79% along b and 77% along c, a contrast of 2 points.", "The absorption of a small sphere of it in water has no strong, clear peak between 0.5 and 5 eV, but rises to 99 μm² per μm³ by 5 eV. The sphere's plasmon needs ε₁ near −3.5 and a small ε₂."]}, "run_times": {"this_property": ["r²SCAN single point with independent-particle optics (12 atoms, 320 k-points, 80-point k-mesh for the optics, 126 bands, k·p interpolation between the k-points): 2.0 min on 4 vCPUs (AMD EPYC)."]}}